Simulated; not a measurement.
{"property": "hyperfine couplings of a paramagnetic defect, as ESR and ENDOR would see them", "host": "wurtzite AlN", "formula": "AlN", "defect": "an interstitial C", "symbol": "C_i", "charge": 3, "spin_S": "1/2", "method": "Every coupling is calculated by DFT, and not measured, in the plane-wave PAW program VASP 6.6.1 (a patched build), with the tensors as in Szász, Hornos, Marsman and Gali (Phys. Rev. B 88, 075202). Each is under its method's name: the screened hybrid HSE06; DD-PBE0, an unscreened hybrid with a share of 1/ε∞ = 0.236 of exact exchange (with ε∞ from r²SCAN in our DFT code); the meta-GGA r²SCAN; or the GGA PBEsol. With less exact exchange a trapped carrier tends to spread further. The cell has 160 sites, on r²SCAN's lattice from our DFT code, with the Γ point alone, a cutoff of 400 eV and the PAW files Al_GW, C and N. The starting structure and the spin came from an earlier search over sites, shapes and spins, in r²SCAN and HSE06 in our DFT code. HSE06 relaxed it at that spin, aiming at forces under 0.05 eV/Å. Each method was then made self-consistent at that one structure and spin, from HSE06's orbitals. To show the one k-point's error, which is probably smaller in the hybrids, PBEsol was also run on a 2×2×2 Monkhorst–Pack mesh. The contact term includes VASP's perturbative term for the core's polarisation at C and N, which VASP finds with a GGA's potential in every method. It leaves out the frozen core's polarisation at Al. The calculation is scalar-relativistic, with no spin–orbit coupling, and so has no g shift and no orbital term. It has no vibrations either. Nuclear spins, moments and abundances are from EasySpin's table, after Stone (IAEA INDC(NDS)-0658 and 0650).", "lab_check": "For nuclei other than transition-metal guests' own, the method passed its check against 73 measured couplings of 45 centres: HSE06's median error in a coupling's size was 7%, with 65 within 30%. DD-PBE0's was 7%, r²SCAN's 10% and PBEsol's 19%. HSE06's median error in 16 measured quadrupole couplings' sizes was 8%, and 58 of 71 centres had the point group of their source's model. Signs weren't checked, and many of the measured values were read from abstracts or from others' tables. Another 8 measured centres have no finished calculation.", "known_error": "In tests in HSE06 on a few centres, the largest coupling of the atom with the most spin changed by up to 7% in a cell twice as large (5 centres, in SiC, AlN, Si₃N₄ and HfO₂), by up to 3% with a higher cutoff and finer grids (9 centres), and by under 1% when relaxed further (10). In the first two of those tests, weaker couplings changed by up to 11% and 6%. All of those were at the Γ point. For five more centres in smaller cells of InGaZnO₄, In₂O₃ and ZnO, three of them at a mean-value point, the higher cutoff and finer grids changed none by over 4%. In narrower gaps the spin reaches further, and the errors are larger: for Se⁺ in Si, in PBEsol, 512 sites on a mesh changed the nearest Si's coupling by about 20%, and a weaker one by over a factor of two. Each PAW file was tested on a few small radicals or free ions, against all-electron X2C in PySCF in the same functional, with the coupling's operator by our own code. Each isotope below has VASP's error in a for the worst test with s-like spin, and for the worst with pure p or d spin, whose a comes from polarisation alone, where there was such a test. Those errors are percentages of the all-electron HSE06 value, and a positive one lies on the side away from zero. With p or d spin, much of r²SCAN's and PBEsol's difference from HSE06 in a is this error in the core's treatment, so b and the atoms' spins compare the functionals more fairly. The field gradients weren't tested in that way. Quadrupole couplings of B, Zn, Ga, Ge and In may be somewhat off. Searching 47 defects again, with three times the random moves, found a state that was over 0.1 eV lower at 5 of their 154 stable charges (3%), all in oxides.", "definitions": "Couplings are for H = S·A·I, with the state's whole spin S, and include the sign of the isotope's magnetic moment. The isotropic part a is the contact term. The axial part b is half of the dipolar principal value of largest size, so an axial tensor has a + 2b along its axis and a − b across it. At g = 2, 28.0 MHz splits a line by 1 mT. Vzz is the electric field gradient's principal value of largest size, and η is |Vxx − Vyy|/|Vzz|. In the methods other than HSE06, b and Vzz are from the principal values whose axes lie nearest to HSE06's. An atom's spin is the net spin, in electrons, of all the space that is nearer to it than to any other atom, so a vacancy's is shared among its neighbours. The parts by angular momentum are those within its PAW sphere, which misses much of a diffuse orbital and can take in some of a neighbour's. Places are in Å from the defect's middle. They and the axes are in the Cartesian frame of the primitive cell below. A small v is a vacancy.", "notes": ["In the search this charge was never the lowest, at any Fermi level in the gap, so it would be seen only out of equilibrium, as after light or irradiation.", "The search met a lower state, at this charge or another, in which the host had rearranged further or another defect had formed. That state wasn't taken as a start.", "The quadrupole coupling of Al may be somewhat too small, through its PAW file."], "structure_in_HSE06": {"in_words": "One C lies between the sites, with 3 N at 1.46 to 1.47 Å and 3 Al at 2.24 to 2.25 Å.", "atoms_as_element_x_y_z_spin": ["C 0.00 0.00 0.00 0.52", "N 0.00 -1.44 0.28 0.09", "N -1.25 0.72 0.28 0.09", "N 1.25 0.72 0.28 0.09", "Al 1.70 -0.99 1.07 0.01", "Al 0.00 1.97 1.07 0.01", "Al -1.71 -0.99 1.07 0.01", "Al 1.53 0.88 -1.71 0.02", "Al -1.53 0.88 -1.70 0.02", "Al 0.00 -1.77 -1.71 0.02"]}, "spin_on_all_atoms_by_element": {"HSE06": {"Al": 0.11, "C": 0.52, "N": 0.38}, "DD-PBE0": {"Al": 0.11, "C": 0.51, "N": 0.38}, "r²SCAN": {"Al": 0.11, "C": 0.52, "N": 0.38}, "PBEsol": {"Al": 0.14, "C": 0.45, "N": 0.41}, "PBEsol on the mesh": {"Al": 0.14, "C": 0.46, "N": 0.41}}, "isotopes": {"¹³C": {"I": "1/2", "γ/2π_MHz/T": 10.708, "natural_abundance_percent": 1.07, "tests_on_radicals": {"with s-like spin": {"all_electron_a_in_HSE06_MHz": 288, "VASP's_error_percent": {"HSE06": 1, "r²SCAN": 9, "PBEsol": 5}}, "with pure p spin": {"all_electron_a_in_HSE06_MHz": 83.2, "VASP's_error_percent": {"HSE06": 5, "r²SCAN": 40, "PBEsol": 19}}, "VASP's_error_in_b_in_HSE06_percent": 3}}, "²⁷Al": {"I": "5/2", "γ/2π_MHz/T": 11.103, "Q_barn": 0.1466, "natural_abundance_percent": 100.0, "tests_on_radicals": {"with s-like spin": {"all_electron_a_in_HSE06_MHz": 640, "VASP's_error_percent": {"HSE06": -1, "r²SCAN": -5, "PBEsol": 0}}, "with pure p spin": {"all_electron_a_in_HSE06_MHz": -118, "VASP's_error_percent": {"HSE06": 4, "r²SCAN": 11, "PBEsol": -4}}, "VASP's_error_in_b_in_HSE06_percent": 0}}, "¹⁴N": {"I": "1", "γ/2π_MHz/T": 3.078, "Q_barn": 0.02044, "natural_abundance_percent": 99.632, "tests_on_radicals": {"with s-like spin": {"all_electron_a_in_HSE06_MHz": 127, "VASP's_error_percent": {"HSE06": 2, "r²SCAN": 13, "PBEsol": 5}}, "with pure p spin": {"all_electron_a_in_HSE06_MHz": 26.2, "VASP's_error_percent": {"HSE06": 6, "r²SCAN": 67, "PBEsol": 22}}, "VASP's_error_in_b_in_HSE06_percent": 3}}}, "about_the_shells": "No symmetry was imposed on the runs. The approximate point group has those of the crystal's operations that keep the nearby atoms within 0.07 Å (0.2 Å in a flexible network, if its bonds match), and the main spins and their couplings within 15%, in HSE06 or on a mesh if one was run. Spins and tensors are averaged over it, since the supercell and its k-point often have less symmetry than the defect. Where they split like nuclei by more than that, the group found is too low. A shell is the nuclei of one element that lie about as far from the defect's middle and whose principal values match within about 5% of the largest, by symmetry or by chance. Its values are their mean, and its place, neighbours and axis are those of one of them. Only the defect's own atoms, those with the most spin and the most strongly coupled are given, and none that lies nearly as close to the defect's image in the next cell. The values are for one frozen structure, whose spin can be gathered on fewer atoms than ESR finds. A real centre that hops or tunnels between like distortions shows their average, and one on another of the host's sites may differ.", "approximate_point_group": "C3v", "shells": [{"nucleus": "¹³C", "count": 1, "role": "the defect's own and the one with the most spin in HSE06", "place_Å": "0.00 0.00 0.00", "neighbours": "3 N at 1.46 to 1.47 Å and 3 Al at 2.24 to 2.25 Å", "spin_on_each_atom": {"HSE06": 0.515, "DD-PBE0": 0.514, "r²SCAN": 0.518, "PBEsol": 0.453, "PBEsol on the mesh": 0.455}, "spin_in_its_sphere_in_HSE06": {"s": 0.046, "p": 0.292}, "isotropic_a_MHz": {"HSE06": 278, "DD-PBE0": 275, "r²SCAN": 321, "PBEsol": 241, "PBEsol on the mesh": 236}, "core's_part_of_a_in_HSE06_MHz": -62.0, "axial_b_MHz": {"HSE06": 57.5, "DD-PBE0": 57.4, "r²SCAN": 59.7, "PBEsol": 49.6, "PBEsol on the mesh": 50.1}, "principal_values_in_HSE06_MHz": [393, 220, 220], "axis_of_b_in_HSE06": "0.00 0.00 1.00"}, {"nucleus": "²⁷Al", "count": 3, "place_Å": "-1.53 0.88 -1.70", "from_the_nearest_atom_with_the_most_spin_Å": 2.45, "neighbours": "4 N at 1.86 to 2.01 Å", "spin_on_each_atom": {"HSE06": 0.019, "DD-PBE0": 0.019, "r²SCAN": 0.017, "PBEsol": 0.021, "PBEsol on the mesh": 0.022}, "spin_in_its_sphere_in_HSE06": {"s": 0.002, "d": 0.006}, "isotropic_a_MHz": {"HSE06": 21.2, "DD-PBE0": 21.7, "r²SCAN": 22.4, "PBEsol": 27.9, "PBEsol on the mesh": 29.3}, "axial_b_MHz": {"HSE06": -0.71, "DD-PBE0": -0.71, "r²SCAN": -0.65, "PBEsol": -0.87, "PBEsol on the mesh": -0.88}, "principal_values_in_HSE06_MHz": [22.6, 21.4, 19.8], "quadrupole_coupling_eQVzz/h_MHz": {"HSE06": 14.0, "DD-PBE0": 14.1, "r²SCAN": 13.6, "PBEsol": 13.6, "PBEsol on the mesh": 13.6}, "η_in_HSE06": 0.04}, {"nucleus": "¹⁴N", "count": 3, "place_Å": "-1.25 0.72 0.28", "from_the_nearest_atom_with_the_most_spin_Å": 1.47, "neighbours": "1 C at 1.47 Å and 3 Al at 1.94 to 2.01 Å", "spin_on_each_atom": {"HSE06": 0.09, "DD-PBE0": 0.09, "r²SCAN": 0.088, "PBEsol": 0.092, "PBEsol on the mesh": 0.092}, "spin_in_its_sphere_in_HSE06": {"s": 0.004, "p": 0.048}, "isotropic_a_MHz": {"HSE06": 8.77, "DD-PBE0": 8.66, "r²SCAN": 12.5, "PBEsol": 8.17, "PBEsol on the mesh": 7.41}, "core's_part_of_a_in_HSE06_MHz": -3.92, "axial_b_MHz": {"HSE06": 4.97, "DD-PBE0": 4.96, "r²SCAN": 4.95, "PBEsol": 4.65, "PBEsol on the mesh": 4.65}, "principal_values_in_HSE06_MHz": [18.7, 3.94, 3.67], "axis_of_b_in_HSE06": "-0.15 0.09 0.98", "quadrupole_coupling_eQVzz/h_MHz": {"HSE06": 3.42, "DD-PBE0": 3.42, "r²SCAN": 3.54, "PBEsol": 3.22, "PBEsol on the mesh": 3.23}, "η_in_HSE06": 0.22}, {"nucleus": "²⁷Al", "count": 3, "place_Å": "3.23 1.86 0.99", "from_the_nearest_atom_with_the_most_spin_Å": 3.86, "neighbours": "3 N at 1.83 to 1.85 Å", "spin_on_each_atom": {"HSE06": 0.007, "DD-PBE0": 0.007, "r²SCAN": 0.008, "PBEsol": 0.009, "PBEsol on the mesh": 0.009}, "spin_in_its_sphere_in_HSE06": {"p": 0.001, "d": 0.001}, "isotropic_a_MHz": {"HSE06": 3.9, "DD-PBE0": 3.89, "r²SCAN": 5.8, "PBEsol": 7.35, "PBEsol on the mesh": 6.47}, "axial_b_MHz": {"HSE06": 0.99, "DD-PBE0": 0.98, "r²SCAN": 1.05, "PBEsol": 1.16, "PBEsol on the mesh": 1.13}, "principal_values_in_HSE06_MHz": [5.87, 2.97, 2.86], "axis_of_b_in_HSE06": "0.84 0.49 0.22", "quadrupole_coupling_eQVzz/h_MHz": {"HSE06": 26.7, "DD-PBE0": 26.7, "r²SCAN": 25.6, "PBEsol": 25.7, "PBEsol on the mesh": 25.6}, "η_in_HSE06": 0.13}, {"nucleus": "²⁷Al", "count": 3, "place_Å": "-3.12 -1.81 -1.58", "from_the_nearest_atom_with_the_most_spin_Å": 3.94, "neighbours": "4 N at 1.87 to 1.92 Å", "spin_on_each_atom": {"HSE06": 0.002, "DD-PBE0": 0.002, "r²SCAN": 0.002, "PBEsol": 0.002, "PBEsol on the mesh": 0.002}, "isotropic_a_MHz": {"HSE06": 3.52, "DD-PBE0": 3.58, "r²SCAN": 3.78, "PBEsol": 4.78, "PBEsol on the mesh": 3.65}, "axial_b_MHz": {"HSE06": 0.28, "DD-PBE0": 0.28, "r²SCAN": 0.28, "PBEsol": 0.28, "PBEsol on the mesh": 0.3}, "principal_values_in_HSE06_MHz": [4.08, 3.37, 3.1], "axis_of_b_in_HSE06": "0.87 0.50 -0.03", "quadrupole_coupling_eQVzz/h_MHz": {"HSE06": 4.0, "DD-PBE0": 4.01, "r²SCAN": 3.9, "PBEsol": 3.85, "PBEsol on the mesh": 3.81}, "η_in_HSE06": 0.59}, {"nucleus": "¹⁴N", "count": 3, "place_Å": "3.08 1.78 2.83", "from_the_nearest_atom_with_the_most_spin_Å": 4.54, "neighbours": "4 Al at 1.85 to 1.92 Å", "spin_on_each_atom": {"HSE06": 0.008, "DD-PBE0": 0.008, "r²SCAN": 0.009, "PBEsol": 0.01, "PBEsol on the mesh": 0.009}, "spin_in_its_sphere_in_HSE06": {"s": 0.001, "p": 0.005}, "isotropic_a_MHz": {"HSE06": 2.19, "DD-PBE0": 2.19, "r²SCAN": 2.59, "PBEsol": 2.73, "PBEsol on the mesh": 2.34}, "core's_part_of_a_in_HSE06_MHz": -0.35, "axial_b_MHz": {"HSE06": 0.43, "DD-PBE0": 0.43, "r²SCAN": 0.48, "PBEsol": 0.49, "PBEsol on the mesh": 0.48}, "principal_values_in_HSE06_MHz": [3.05, 1.77, 1.76], "axis_of_b_in_HSE06": "0.61 0.35 0.70", "quadrupole_coupling_eQVzz/h_MHz": {"HSE06": 0.42, "DD-PBE0": 0.42, "r²SCAN": 0.42, "PBEsol": 0.41, "PBEsol on the mesh": 0.4}, "η_in_HSE06": 0.05}, {"nucleus": "¹⁴N", "count": 3, "place_Å": "1.56 -0.91 2.89", "from_the_nearest_atom_with_the_most_spin_Å": 3.41, "neighbours": "4 Al at 1.83 to 1.91 Å", "spin_on_each_atom": {"HSE06": 0.006, "DD-PBE0": 0.006, "r²SCAN": 0.006, "PBEsol": 0.008, "PBEsol on the mesh": 0.007}, "spin_in_its_sphere_in_HSE06": {"s": 0.001, "p": 0.004}, "isotropic_a_MHz": {"HSE06": 2.02, "DD-PBE0": 2.03, "r²SCAN": 2.25, "PBEsol": 2.4, "PBEsol on the mesh": 2.14}, "core's_part_of_a_in_HSE06_MHz": -0.26, "axial_b_MHz": {"HSE06": 0.4, "DD-PBE0": 0.41, "r²SCAN": 0.4, "PBEsol": 0.48, "PBEsol on the mesh": 0.47}, "principal_values_in_HSE06_MHz": [2.82, 1.64, 1.58], "axis_of_b_in_HSE06": "0.22 -0.13 0.97", "quadrupole_coupling_eQVzz/h_MHz": {"HSE06": 0.15, "DD-PBE0": 0.15, "r²SCAN": 0.15, "PBEsol": 0.14, "PBEsol on the mesh": 0.13}, "η_in_HSE06": 0.67}, {"nucleus": "²⁷Al", "count": 3, "place_Å": "1.70 -0.99 1.07", "from_the_nearest_atom_with_the_most_spin_Å": 2.24, "neighbours": "4 N at 1.81 to 1.94 Å and 1 C at 2.24 Å", "spin_on_each_atom": {"HSE06": 0.006, "DD-PBE0": 0.006, "r²SCAN": 0.006, "PBEsol": 0.008, "PBEsol on the mesh": 0.008}, "spin_in_its_sphere_in_HSE06": {"p": -0.002, "d": 0.003}, "isotropic_a_MHz": {"HSE06": 1.35, "DD-PBE0": 1.51, "r²SCAN": 1.75, "PBEsol": 4.2, "PBEsol on the mesh": 3.76}, "axial_b_MHz": {"HSE06": 0.42, "DD-PBE0": 0.42, "r²SCAN": 0.38, "PBEsol": 0.42, "PBEsol on the mesh": 0.43}, "principal_values_in_HSE06_MHz": [2.19, 1.29, 0.58], "quadrupole_coupling_eQVzz/h_MHz": {"HSE06": -14.3, "DD-PBE0": -14.3, "r²SCAN": -13.8, "PBEsol": -13.7, "PBEsol on the mesh": -13.7}, "η_in_HSE06": 0.99}], "agreement_between_methods": {"about": "Each is against HSE06. The overlap is 1 − Σ|s − s′|/Σ(|s| + |s′|) over all atoms, and is 1 where their spins are the same. The counts and the mean are over the shells above that have a principal value of 5 MHz or more in HSE06, and the mean is of the changes' sizes, in the principal value whose axis lies nearest to that of HSE06's largest. DD-PBE0 has nearly HSE06's share of exact exchange in this host, so their agreement is little test.", "DD-PBE0": {"overlap_of_the_atoms'_spins": 1.0, "shells_with_the_same_sign_of_a": "4 of 4", "same_strongest_shell": true, "mean_change_in_the_largest_principal_value_percent": 1}, "r²SCAN": {"overlap_of_the_atoms'_spins": 0.99, "shells_with_the_same_sign_of_a": "4 of 4", "same_strongest_shell": true, "mean_change_in_the_largest_principal_value_percent": 18}, "PBEsol": {"overlap_of_the_atoms'_spins": 0.94, "shells_with_the_same_sign_of_a": "4 of 4", "same_strongest_shell": true, "mean_change_in_the_largest_principal_value_percent": 29}}, "host_crystal": {"space_group": "P6_3mc", "primitive_cell_Å": ["3.1071 0.0000 0.0000", "-1.5536 2.6908 0.0000", "0.0000 0.0000 4.9789"], "supercell_matrix": [[-4, 0, 0], [1, -2, 2], [2, 5, 0]], "nearest_image_Å": 12.4}, "run_times": ["a rough start in PBEsol or PBEsol+U, an HSE06 relaxation, and the couplings in HSE06 and then in the three other methods, and in PBEsol on a mesh, in VASP (161 atoms): 3,598 s on 16 vCPUs (AMD EPYC)."]}